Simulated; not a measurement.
{"series": "Permittivity and gap: perovskite AZrO₃ with 1 Al for Zr and 1 Ta for Zr in 8 formula units, in the lowest arrangement found, stress-free", "what_changes": "A", "about": "These values are gathered from the members' own records, and the series may have further members that aren't given here. A pair of members is compared in the methods that have both. The methods disagree on it if two put it in opposite orders, each by more than any stated margin, and it's otherwise too close to tell if one is within that margin. Signs are counted likewise. A percentage is null where the mean size is within the margin. Agreement between methods doesn't show that they're right.", "quantities": [{"quantity": "1000 over the mean static permittivity", "methods_and_checks": ["DFT in VASP at 0 K, in small ordered cells, from structures that the learned potential PET-MAD proposed. Each functional has its own relaxations. A ferroelectric cell's permittivity is that of one frozen domain. So a dopant or strain that makes it more polar can lower it here, and yet raise it at room temperature, by bringing the Curie point nearer. No such permittivity has a check against measurements. Of the checks against measurements that bear on such cells, r²SCAN+rVV10 passed 2 and missed 1, as the members' records say. It missed the check of changes with doping and alloying. A doped cell is one arrangement in one shape of cell, either of which can decide the sign of a change."], "members": [{"member": "Ba", "note": "Its own record lists a doubt.", "r²SCAN+rVV10": 20.3, "PBEsol": 15.6, "LDA": 17.4}, {"member": "Sr", "note": "As the cell repeats, its added Ta and Al atoms form endless rows of sites under 4 Å apart.", "r²SCAN+rVV10": 23.2, "PBEsol": 20.0, "LDA": 21.6}], "agreement": {"margin": 0.4, "all methods": {"on_each_member's_sign": {"agree": 2, "disagree": 0}, "on_each_pair's_order": {"agree": 1, "disagree": 0}}, "PBEsol against r²SCAN+rVV10": {"on_each_member's_sign": {"agree": 2, "disagree": 0}, "on_each_pair's_order": {"agree": 1, "disagree": 0}, "mean_difference": -3.95, "mean_absolute_difference_as_percent_of_the_mean_size": 18.2, "mean_absolute_difference_in_changes_between_members_as_percent_of_their_mean_size": 51.7}, "LDA against r²SCAN+rVV10": {"on_each_member's_sign": {"agree": 2, "disagree": 0}, "on_each_pair's_order": {"agree": 1, "disagree": 0}, "mean_difference": -2.25, "mean_absolute_difference_as_percent_of_the_mean_size": 10.3, "mean_absolute_difference_in_changes_between_members_as_percent_of_their_mean_size": 44.8}}}, {"quantity": "the permittivity between fields of ±1 MV/cm along the most polarisable axis", "methods_and_checks": ["DFT in VASP at 0 K, in small ordered cells, from structures that the learned potential PET-MAD proposed. Each functional has its own relaxations. For such cells it has no check against measurements. A doped cell is one arrangement in one shape of cell, either of which can decide the sign of a change."], "members": [{"member": "Ba", "note": "Its own record lists a doubt.", "r²SCAN+rVV10": 48.3, "PBEsol": 61.7, "LDA": 56.3}, {"member": "Sr", "note": "As the cell repeats, its added Ta and Al atoms form endless rows of sites under 4 Å apart.", "r²SCAN+rVV10": 47.5, "PBEsol": 54.0, "LDA": 48.5}], "agreement": {"margin": 1.4, "all methods": {"on_each_member's_sign": {"agree": 2, "disagree": 0}, "on_each_pair's_order": {"agree": 0, "disagree": 0, "too_close_to_tell": 1}}, "PBEsol against r²SCAN+rVV10": {"on_each_member's_sign": {"agree": 2, "disagree": 0}, "on_each_pair's_order": {"agree": 0, "disagree": 0, "too_close_to_tell": 1}, "mean_difference": 9.95, "mean_absolute_difference_as_percent_of_the_mean_size": 20.8, "mean_absolute_difference_in_changes_between_members_as_percent_of_their_mean_size": null}, "LDA against r²SCAN+rVV10": {"on_each_member's_sign": {"agree": 2, "disagree": 0}, "on_each_pair's_order": {"agree": 0, "disagree": 0, "too_close_to_tell": 1}, "mean_difference": 4.5, "mean_absolute_difference_as_percent_of_the_mean_size": 9.4, "mean_absolute_difference_in_changes_between_members_as_percent_of_their_mean_size": null}}}, {"quantity": "the gap, in eV", "methods_and_checks": ["DFT in VASP at 0 K, in small ordered cells, from structures that the learned potential PET-MAD proposed. Each functional has its own relaxations, but for the hybrids and any G₀W₀, which are on the r²SCAN+rVV10 structures. Of the checks against measurements that bear on such cells, HSE06 passed 1 and missed none, as the members' records say. A doped cell is one arrangement in one shape of cell, either of which can decide the sign of a change."], "members": [{"member": "Ba", "note": "Its own record lists a doubt.", "r²SCAN+rVV10": 3.28, "PBEsol": 2.81, "LDA": 2.81, "HSE06": 4.28, "dielectric-dependent hybrid": 4.62}, {"member": "Sr", "note": "As the cell repeats, its added Ta and Al atoms form endless rows of sites under 4 Å apart.", "r²SCAN+rVV10": 3.71, "PBEsol": 3.24, "LDA": 3.27, "HSE06": 4.76, "dielectric-dependent hybrid": 5.21}], "agreement": {"margin": 0.02, "all methods": {"on_each_member's_sign": {"agree": 2, "disagree": 0}, "on_each_pair's_order": {"agree": 1, "disagree": 0}}, "PBEsol against r²SCAN+rVV10": {"on_each_member's_sign": {"agree": 2, "disagree": 0}, "on_each_pair's_order": {"agree": 1, "disagree": 0}, "mean_difference": -0.47, "mean_absolute_difference_as_percent_of_the_mean_size": 13.4, "mean_absolute_difference_in_changes_between_members_as_percent_of_their_mean_size": 0.0}, "LDA against r²SCAN+rVV10": {"on_each_member's_sign": {"agree": 2, "disagree": 0}, "on_each_pair's_order": {"agree": 1, "disagree": 0}, "mean_difference": -0.455, "mean_absolute_difference_as_percent_of_the_mean_size": 13.0, "mean_absolute_difference_in_changes_between_members_as_percent_of_their_mean_size": 7.0}, "HSE06 against r²SCAN+rVV10": {"on_each_member's_sign": {"agree": 2, "disagree": 0}, "on_each_pair's_order": {"agree": 1, "disagree": 0}, "mean_difference": 1.03, "mean_absolute_difference_as_percent_of_the_mean_size": 29.3, "mean_absolute_difference_in_changes_between_members_as_percent_of_their_mean_size": 11.6}, "dielectric-dependent hybrid against r²SCAN+rVV10": {"on_each_member's_sign": {"agree": 2, "disagree": 0}, "on_each_pair's_order": {"agree": 1, "disagree": 0}, "mean_difference": 1.42, "mean_absolute_difference_as_percent_of_the_mean_size": 40.6, "mean_absolute_difference_in_changes_between_members_as_percent_of_their_mean_size": 37.2}}}]}